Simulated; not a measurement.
{"formula": "La2Au3GaAl4", "space_group": "P-4m2", "property": "electron–phonon coupling and superconductivity", "method": {"name": "Harmonic phonons and their coupling to the electrons by linear response in PBEsol, with spin–orbit coupling, and then the isotropic Eliashberg equations, with an assumed μ* of 0.13, the conventional value (arXiv:cond-mat/9604124), which we take at the phonons' root mean square energy", "program": "dft", "known_error": "In our tests on 11 heavy superconductors it gave 0.4 to 3.4 times the measured transition temperatures, and typically 0.8 times."}, "notes": ["The mesh of phonons stands for a supercell 12 Å wide. The electrons' smearing of 0.4 eV, with which the phonons were calculated, can hide a weak charge-density wave. For the sums over the Fermi surface, the phonons and their coupling were interpolated onto a much denser mesh.", "A transition temperature of zero means that none was found down to 0.1 K.", "Our own script gets the gap at 0 K, which is Δ and not 2Δ, from the isotropic transition by Mitrović's fit, the coherence length from that gap, and the penetration depth from λ and the plasma energy, as means over directions for a crystal without defects.", "It's in PBEsol since we don't run r²SCAN's linear response with spin–orbit coupling."], "caution": "Some of these results are doubtful; see the notes after them.", "structure": {"cell": {"a": 4.414, "c": 10.6}, "sites": [["La", "2g", 0, 0.5, 0.247], ["Au", "1a", 0, 0, 0], ["Au", "2g", 0, 0.5, 0.6283], ["Ga", "1b", 0.5, 0.5, 0], ["Al", "1c", 0.5, 0.5, 0.5], ["Al", "1d", 0, 0, 0.5], ["Al", "2g", 0, 0.5, 0.866]], "relaxed_in": "r²SCAN", "starting_structure": "a calculated one from the Alexandria database"}, "values": {"electron_phonon_coupling_lambda": 0.38, "lambda_by_the_element_that_moves": {"La": 0.08, "Au": 0.16, "Ga": 0.04, "Al": 0.09}, "three_lowest_branches_share_of_lambda_percent": 27, "most_strongly_coupled_share_of_the_zone_that_gives_half_of_lambda_percent": 43, "superconducting_temperature_K": 0.13, "superconducting_temperature_at_other_mu_star_K": {"0.10": 0.33, "0.16": 0}, "superconducting_temperature_anisotropic_K": 0.13, "superconducting_temperature_by_mcmillans_formula_K": 0.16, "superconducting_temperature_by_allen_and_dynes_formula_K": 0.16, "superconducting_gap_meV": 0.019, "london_penetration_depth_nm": 53, "coherence_length_nm": 4800, "sommerfeld_coefficient_with_phonon_enhancement_mJ_per_K2_per_mol_of_formula_units": 13, "states_of_both_spins_at_fermi_level_per_eV_per_atom": 0.4, "plasma_energy_eV": 4.4, "root_mean_square_fermi_speed_1e6_m_per_s": 0.61, "coupling_weighted_logarithmic_mean_phonon_energy_meV": 11, "coupling_weighted_root_mean_square_phonon_energy_meV": 18, "lambda_times_mean_square_phonon_energy_meV2": 120, "phonon_energy_below_which_half_of_lambda_lies_meV": 11, "highest_phonon_energy_meV": 40}, "ground_state": {"method": "r²SCAN", "program": "dft", "energy_above_hull_meV_per_atom": 0, "magnetic_order": "none"}, "notes_on_the_results": {"notes": ["The values aren't for the structure given, but for the one to which it relaxes again in PBEsol without spin–orbit coupling, where its volume is 2.1% smaller.", "The anisotropic transition temperature is from equations that let the gap vary over the Fermi surface, and follow the density of states away from the Fermi level. At a quarter of that temperature, the middle 90% of the states at the Fermi level have gaps of 0.017 to 0.023 meV, a spread of 33% of their mean. With a transition under 1 K, that spread is unsure, and isn't among the values.", "With an eighth of the points on the mesh for the Fermi surface, λ comes out within 1%, and the transition within 0.1 K. The full mesh's density of states is within 3% of the converged one. The phonons' own mesh wasn't refined. At q = (0, 0, 0.5), q = (0.5, 0, 0.5) and q = (0.5, 0.5, 0.5) in the reciprocal axes of the cell that is given, where a distortion would double the primitive cell, the phonons are merely interpolated, so an instability there could be missed."]}, "run_times": {"this_property": ["PBEsol single point, 2 runs (10 atoms): 8 s (75 k-points) and 26 s (432 k-points) on 4 vCPUs (Intel Xeon).", "PBEsol relaxation (10 atoms, 196 k-points, 6 steps): 26 s on 4 vCPUs (Intel Xeon).", "PBEsol+SOC DFPT electron–phonon coupling with its ground state, Boltzmann resistivity and Eliashberg equations (10 atoms, 216 k-points, 8-point q-mesh, 4,096-point fine k- and q-mesh): 2.5 h on 60 vCPUs (Intel Xeon).", "Together these used 151 vCPU-hours."]}}